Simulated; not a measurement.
{"formula": "BaVOF4", "space_group": "Pca2_1", "property": "refractive index and optical absorption", "method": {"name": "r²SCAN+U by independent particles, moved to HSE06's gap, without excitons, local fields, phonons or spin–orbit coupling", "program": "dft", "known_error": "We have no test on magnets, and in our tests on 54 other crystals with direct gaps over 1.2 eV, it missed the refractive index measured below the gap by 3% on average."}, "notes": ["The onsets share the error of HSE06's gap. In our tests on seven magnetic oxides of Ti or V, HSE06's gap was 0.9 to 2.2 eV wider than the measured one.", "Coordinates of k are in the reciprocal axes of the conventional cell.", "The remaining notes are on the crystal's structure and ground state.", "In our tests on five chlorides and bromides, the gap in r²SCAN with a U was up to 1.5 eV too narrow. We have tested no fluoride, whose gap may be several eV too narrow.", "r²SCAN+U can choose the wrong magnetic order, or give one to a crystal that really has none.", "A U can give moments to a compound with one d electron that really has none, as it does the metal SrVO₃, and VO₂, whose ions really pair."], "caution": "Some of these results are doubtful; see the notes after them.", "structure": {"cell": {"a": 13.657, "b": 5.195, "c": 5.451}, "sites": [["Ba", "4a", 0.0951, 0.2382, 0], ["V", "4a", 0.1747, 0.7993, 0.4964], ["O", "4a", 0.2466, 0.9277, 0.2707], ["F", "4a", 0.0801, 0.6618, 0.2727], ["F", "4a", 0.0824, 0.684, 0.7476], ["F", "4a", 0.0865, 0.0901, 0.5058], ["F", "4a", 0.2326, 0.4775, 0.5287]], "relaxed_in": "r²SCAN+U (U = 1 eV on V)", "starting_structure": "a guess, made by putting other elements into another crystal's structure, and relaxing or resizing it with learned potentials"}, "values": {"refractive_index_at_long_wavelengths": 1.75, "electronic_permittivity": 3.07, "refractive_index_at_589_nm": 1.8, "refractive_index_at_589_nm_by_polarisation": {"along a": 1.79, "along b": 1.68, "along c": 1.92}, "birefringence_at_long_wavelengths": 0.176, "birefringence_at_589_nm": 0.237, "abbe_number": 16, "onset_of_direct_absorption_at_1_per_μm_eV": 3.1, "onset_above_band_gap_eV": 0.01, "onset_of_direct_absorption_at_10_per_μm_eV": 3.14, "direct_absorption_at_589_nm_per_μm": 0, "efficiency_of_an_ideal_solar_cell_0.5_μm_thick_by_direct_absorption_percent": 2.6}, "ground_state": {"method": "r²SCAN+U", "program": "dft", "energy_above_hull_meV_per_atom": 0, "magnetic_order": "ferromagnetic", "kind_of_order_is_decided_in_this_method": false}, "notes_on_the_results": {"notes": ["Every transition is moved up by 1.69 eV, which makes the least direct gap 3.10 eV, as in HSE06. That is also its band gap, to within 0.02 eV.", "The transition across r²SCAN+U's least direct gap, at the zone-boundary point k = (0, 0.5, 0), is weak: its Kane energy 2|p|²/m is 0.08 eV, as a mean over polarisations (0.00 along a, 0.00 along b and 0.23 along c). Several states lie at each end, and the Kane energy is summed over those at one end. The first transition at that point whose mean Kane energy is 1 eV or more lies 2.97 eV higher. But absorption is strong just above that gap, so the transition across the least direct gap doesn't describe the edge.", "Some polarisation reaches 1 per μm at 3.10 eV, and at 3.40 eV all of them do, a spread of 0.30 eV. By axis, it is first reached at 3.12 eV along a, 3.40 eV along b and 3.10 eV along c.", "Up to 10 eV, the mean ε₂, smoothed by 0.1 eV, has 6 peaks, of which the lowest in energy and the most prominent are 1.3 at 3.4 eV, 0.69 at 5.1 eV, 1.9 at 6.0 eV and 2.2 at 6.7 eV.", "Sunlight (AM1.5G) offers 1.4 mA/cm² above the band gap of 3.09 eV, of which a film 500 nm thick on a mirror, with no reflection at its front, absorbs 1.0. With only the radiative loss of a perfect absorber with that gap, a film's efficiency would be 2.6%. That is as uncertain as the absorption near the edge.", "The shift exceeds the gap that it corrects, so the strength of the absorption near the edge is uncertain. Where that absorption is strong, the index is uncertain too, even at long wavelengths. In a magnet one shift for all transitions is crude, and those within an ion's own shell, which colour many such crystals, are missing.", "The remaining notes are on the crystal's structure and ground state.", "The magnetic order is undecided, since the lowest states are too close to rank with confidence."]}, "run_times": {"this_property": ["HSE06 single point with band energies (28 atoms, 18 k-points, bands at 7 k-points, spin-polarised): 89 s on 16 vCPUs (AMD EPYC).", "r²SCAN+U single point with independent-particle optics (28 atoms, 100 k-points, 50-point k-mesh for the optics, 240 bands, k·p interpolation between the k-points, spin-polarised): 81 s on 16 vCPUs (AMD EPYC).", "r²SCAN+U single point with independent-particle optics (28 atoms, 100 k-points, 1 k-point for the optics, 76 empty bands, spin-polarised): 1.7 min on 16 vCPUs (AMD EPYC).", "Together these used 72 vCPU-minutes."]}}